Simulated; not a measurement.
{"formula": "KLiMnO2", "space_group": "C2/m", "property": "lattice thermal conductivity", "of": {"temperature_K": 300}, "method": {"name": "the phonons' Boltzmann equation with three-phonon, four-phonon and isotope scattering but none by spins, and wave-like tunnelling between branches, on forces from r²SCAN+U", "program": "The DFT code, phono3py 4.13 and FourPhonon 1.3, with our own scripts for the force constants", "known_error": "In our test of r²SCAN near 300 K on 44 crystals that are bonded in three dimensions, it lay typically 13% above single crystals' measured values and 50% above polycrystals', and one in ten was off by a factor of 2. None of those was a metal or a magnet, or held hydrogen."}, "notes": ["The crystal is taken as perfectly ordered, and any mixing of its elements on one kind of site, as in a solid solution, would usually lower the conductivity, and greatly if their masses differ widely.", "The conductivity is a mean over directions, for the perfect lattice as it is at 0 K, whether or not that survives to this temperature.", "The force constants were fitted to the forces in 70 randomly displaced supercells, with Born charges found by perturbation theory with PBEsol+U, on the crystal as relaxed in that, with a U of 3.9 eV on Mn.", "The strongest bonds set the cubic forces' share, which says little of a loosely held atom.", "The carriers' medians are weighted by the heat that each mode carries, and that of the free path needn't be the product of the other two. These medians follow whichever modes still carry the heat, so more scattering can raise them.", "The carriers' speed along a direction is only its part that way, and the figures that name no direction are of the mean.", "Branches are counted from the lowest at each wavevector.", "The phonons' mesh has 1,050 wavevectors, and a listed mode's share of the heat is that of all its equivalent wavevectors together. The modes nearest Γ also stand for the longer waves that the mesh misses, so their shares, and those of the lowest frequencies, depend on the mesh. The four-phonon rates are sampled at random, so the lifetime and share of a mode that is scattered mostly that way can be far off.", "Tunnelling between branches is in the conductivity, and is left out of the shares of the heat and of the medians.", "An element's sites are numbered in the order in which the structure lists them.", "The heat capacity and the diffusivity too are the vibrations' alone.", "Wavevectors q are in the reciprocal axes of the conventional cell.", "The remaining notes are on the crystal's structure and ground state.", "In our tests on oxides of divalent Mn or Ni, the gap in r²SCAN with a U was mostly too narrow, by up to 1.8 eV.", "r²SCAN+U can choose the wrong magnetic order, or give one to a crystal that really has none."], "caution": "The crystal's structure or ground state is in some doubt; see the notes after the results.", "values": {"conductivity_W_per_m_K": 2.6, "conductivity_by_axis_W_per_m_K": {"a": 2.5, "b": 3.5, "c": 2.2}, "principal_conductivities_W_per_m_K": [1.7, 2.5, 3.5], "isotopically_pure_conductivity_W_per_m_K": 2.6, "conductivity_in_100_nm_grains_W_per_m_K": 2.2, "conductivity_by_axis_within_one_100_nm_grain_W_per_m_K": {"a": 1.9, "b": 3.2, "c": 1.7}, "frequency_below_which_heat_is_carried_in_100_nm_grains_cm-1": {"50%": 84, "90%": 269}, "percent_of_heat_by_the_lowest_three_branches_in_100_nm_grains": 55, "lattice_thermal_diffusivity_mm2_per_s": 1.0, "isochoric_heat_capacity_MJ_per_m3_K": 2.54, "heat_carriers": {"median_free_path_nm": 7.7, "median_speed_km_per_s": 2.6, "median_lifetime_ps": 2.8, "percent_of_heat_capacity_that_carries_half_the_heat": 1.5}, "heat_carriers_along_the_best_direction": {"median_speed_km_per_s": 1.8, "median_lifetime_ps": 2.1, "percent_of_heat_capacity_that_carries_half_the_heat": 3.4}, "heat_carriers_along_the_worst_direction": {"median_speed_km_per_s": 1.7, "median_lifetime_ps": 3.9, "percent_of_heat_capacity_that_carries_half_the_heat": 0.42}, "frequency_below_which_heat_is_carried_cm-1": {"50%": 71, "90%": 221}, "percent_of_heat_by_frequency_cm-1": {"0 to 50": 36, "50 to 100": 31, "100 to 150": 19, "150 to 200": 4, "200 to 250": 2, "250 to 300": 2, "300 to 350": 3, "over 350": 4}, "percent_of_heat_by_branch": {"1": 14, "2": 29, "3": 19, "4": 6, "5": 4, "6": 4, "7 to 30": 23}, "modes_that_carry_the_most_heat": [{"branch": 3, "at": "q = (1/5, 0, −1/7)", "equivalent_wavevectors": 2, "frequency_cm-1": 42, "speed_km_per_s": 6.1, "lifetime_ps": 15, "percent_of_heat": 2.7}, {"branch": 2, "at": "q = (0, 1/15, 1/7)", "equivalent_wavevectors": 4, "frequency_cm-1": 32, "speed_km_per_s": 3.4, "lifetime_ps": 25, "percent_of_heat": 2.4}, {"branch": 3, "at": "q = (1/5, 0, 0)", "equivalent_wavevectors": 2, "frequency_cm-1": 40, "speed_km_per_s": 5.7, "lifetime_ps": 15, "percent_of_heat": 2.4}, {"branch": 2, "at": "q = (1/5, 1/15, −1/7)", "equivalent_wavevectors": 4, "frequency_cm-1": 33, "speed_km_per_s": 3.4, "lifetime_ps": 24, "percent_of_heat": 2.3}, {"branch": 2, "at": "q = (1/5, 0, −1/7)", "equivalent_wavevectors": 2, "frequency_cm-1": 24, "speed_km_per_s": 3.5, "lifetime_ps": 36, "percent_of_heat": 2.1}, {"branch": 3, "at": "q = (0, 1/15, 0)", "equivalent_wavevectors": 2, "frequency_cm-1": 38, "speed_km_per_s": 5.6, "lifetime_ps": 12, "percent_of_heat": 1.8}, {"branch": 3, "at": "q = (0, 0, 1/7)", "equivalent_wavevectors": 2, "frequency_cm-1": 36, "speed_km_per_s": 5.5, "lifetime_ps": 12, "percent_of_heat": 1.7}, {"branch": 2, "at": "q = (0, 0, 1/7)", "equivalent_wavevectors": 2, "frequency_cm-1": 22, "speed_km_per_s": 3.4, "lifetime_ps": 30, "percent_of_heat": 1.6}], "heat_capacity_weighted_anharmonic_linewidth_percent_of_frequency": 3.6, "cubic_forces_at_classical_thermal_displacements_percent_of_harmonic": 24, "four_phonon_percent_of_heat_carrying_phonons_scattering": 18, "tunnelling_percent_of_conductivity": 11}, "structure": {"cell": {"a": 11.075, "b": 3.377, "c": 8.339, "beta": 120.73}, "sites": [["K", "4i", 0.1586, 0, 0.1313], ["Li", "4i", 0.3375, 0, 0.5547], ["Mn", "4i", 0.0447, 0, 0.6832], ["O", "4i", 0.1626, 0, 0.5586], ["O", "4i", 0.4685, 0, 0.1935]], "relaxed_in": "r²SCAN+U (U = 1.7 eV on Mn)", "starting_structure": "a calculated one from the Materials Project"}, "ground_state": {"method": "r²SCAN+U", "program": "dft", "energy_above_hull_meV_per_atom": 0, "magnetic_order": "antiferromagnetic"}, "notes_on_the_results": {"notes": ["The direction of the lowest principal value lies 17° from the normal to a and b.", "The forces are those of the antiferromagnetic state that was calculated, at 0 K. Its spins then have less symmetry than the crystal, so the fit averages the force constants over their domains, and misses the harmonic forces by 0.5%. Heat that the spins carry is left out, and so is their scattering of phonons. That scattering would lower the lattice's part, above all where the spins are disordered. In our test at 300 K, MnF₂, MnO and MnTe, and NiO and Fe₂O₃ with a U, came out at 0.7 to 1.4 times their measured conductivities, but Cr₂O₃ at 3.4 times.", "The conductivity would be 24% higher without four-phonon scattering, and 2% lower in the relaxation-time approximation.", "Our own correction for the longest sound waves, which phono3py's mesh samples poorly, gives 10% of the conductivity.", "The grains' walls are taken to scatter every phonon. The conductivity in grains includes 0.30 W/(m K) of tunnelling, which was calculated again with the walls' scattering added to the modes' widths. The values by axis within one grain include tunnelling.", "Tunnelling isn't calculated again for the mean values without four-phonon scattering and with one isotope of each element, but is held at 0.30 W/(m K).", "By the fitted force constants, the lowest optical mode at Γ is 69 cm⁻¹, moving the atoms mostly along b, with 88% of its kinetic energy on K; and the lowest mode of the waves that double the cell, at q = (0, 0, 1/2), is 29 cm⁻¹, moving the atoms mostly along b, with 40% of its kinetic energy on Mn, 34% on K and 22% on O (11% on O1 and 10% on O2). Under 40 cm⁻¹ the fit can be off by tens of cm⁻¹, and can hide a weak instability. A mode can be low because its atoms are heavy, so these shares needn't show which atom is held most loosely.", "A separate calculation of its harmonic spectrum, by frozen waves, found no imaginary mode at its own wavevectors.", "The remaining notes are on the crystal's structure and ground state.", "Learned potentials relaxed some other structures of this formula and put them higher, and DFT didn't calculate them, so one may still be lower."]}, "run_times": {"this_property": ["Drawing of randomly displaced supercells: 2 s on 4 vCPUs (AMD EPYC).", "r²SCAN+U single point, 74 runs (spin-polarised): from 11 s (60 atoms, 4 k-points) to 58 s (100 atoms, 2×2×2 k-mesh) on 16 vCPUs (AMD EPYC), summing to 32 min.", "PBEsol+U single point (20 atoms, 36 k-points, spin-polarised): 11 s on 4 vCPUs (AMD EPYC).", "PBEsol+U single point (20 atoms, 168 k-points, spin-polarised): 16 s on 16 vCPUs (AMD EPYC).", "PBEsol+U relaxation (20 atoms, 36 k-points, spin-polarised, 6 steps): 13 s on 16 vCPUs (AMD EPYC).", "PBEsol+U single point with band energies, 2 runs (20 atoms, 168 k-points, spin-polarised): 15 s (bands at 22 k-points) and 37 s (bands at 154 k-points) on 16 vCPUs (AMD EPYC).", "PBEsol+U DFPT permittivity and Born charges with their ground state (20 atoms, 60 k-points, further k-points of its own for the field's response, spin-polarised): 56 s on 16 vCPUs (AMD EPYC).", "phono3py and FourPhonon, phonon Boltzmann transport with three-phonon scattering and randomly sampled four-phonon processes, after a fit of force constants to given forces (10 atoms, 1,050 three-phonon q-points): 17 min on 16 vCPUs (AMD EPYC).", "Together these used 14 vCPU-hours."]}}